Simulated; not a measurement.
{"material": "Pt₃Sn on Ge(110)", "family": "metallic compounds on silicon and germanium", "design": {"semiconductor": "Ge", "face": "(110)", "contact": "Pt3Sn"}, "name": "Pt₃Sn on Ge(110)", "semiconductor": "Ge", "semiconductor_face": "(110)", "contact": "Pt3Sn", "contact_structure": "relaxed from COD 1523555", "contact_space_group": "Pm-3m", "spin": "none, so any magnetic order is left out", "terminating_element": null, "segregated_element": null, "method": "Periodic cells of alternating semiconductor and contact, each with two interfaces and its own orientation of the contact, which takes the strain. The learned potential PET-MAD chose each cell's endings and arrangement. Our DFT code then relaxed all but the semiconductor's middle in r²SCAN (PAW, 480 eV). A barrier joins r²SCAN's Fermi level to the bulk's HSE06 band edges through the electrostatic potential in that middle, with spin–orbit coupling in the valence edge. It and the interface energy are means of the cell's two interfaces. The interface energy is against the bulk semiconductor and the strained contact, whose strain energy is the learned potential's, at the chemical potentials given, and against the pure element for any added atoms. A relaxation has settled once its forces are under 0.12 eV/Å and the next step promises under 0.03 eV, or once they are under 0.35 eV/Å and two steps have gained under 0.03 eV.", "check_against_measurements": {"summary": "This method failed its comparison with measurements on such contacts. Against published barriers of 12 compound contacts on Si and Ge, half of them sputtered nitrides and most with one reading, it was 0.30 eV off (root mean square). The difference between two contacts was 0.36 eV off, which is worse than the 0.26 eV of predicting none, and had the right sign in only 7 of 18 pairs that differ by 0.2 eV or more. Three of the nitrides, including the worst miss, had an amorphous layer at the interface, which the calculation lacks, but it fails without them too. SiGe and interface energies are unchecked. So these values are this method's, and aren't known to be a real contact's.", "properties": {}}, "known_limit": "In the comparison with measurements, six of the seven contacts on Ge whose electron barriers were calculated under 0.35 eV measure 0.49 to 0.60 eV. So a low calculated electron barrier on Ge, or a high one for holes, is probably not a real contact's.", "notes": ["every interface is clean and at 0 K; the search lets the outer 3 to 4 Å of each crystal mix, which for a reactive metal can take up most or all of the contact, as that may be only 11 Å thick", "the search is short and can miss the lowest arrangement, and the barriers have no image lowering or band bending", "the k-mesh is shifted to leave out the zone's centre, so states at a band's very edge aren't sampled; a negative barrier means that the Fermi level lies in the band, and its size is rough", "VASP supplied the band edges' small steps from the k-mesh to the true extrema, and the spin–orbit shift"], "caution": "Some of these results are doubtful; see the notes after them.", "electron_barrier_eV": 0.58, "hole_barrier_eV": 0.07, "hse06_band_gap_eV": 0.65, "interface_energy_J_per_m2": -0.01, "values_are": "means over the cells", "cells_without_a_result": 0, "barrier_standard_error_eV": 0.11, "barrier_standard_error_is": "from the difference between a cell's two interfaces", "chemical_potentials_against_the_elements_eV": {"Ge": 0.0, "Pt": -0.28, "Sn": -0.85}, "cells": [{"contact_face": "(110)", "contact_strains_percent": [-0.3, -0.3], "area_angstrom2": 45.6, "formula": "Ge55Pt29Sn8", "electron_barrier_eV": 0.58, "hole_barrier_eV": 0.07, "interface_energy_J_per_m2": -0.04, "rough_electron_barriers_at_the_semiconductors_upper_and_lower_faces_from_the_field_in_its_middle_eV": [0.42, 0.74], "depth_of_the_deepest_atom_whose_bonding_differs_from_the_bulks_angstrom": 3.9, "k_mesh": [4, 4, 1], "largest_force_eV_per_angstrom": 0.103, "relaxation_settled": true, "thickest_mixed_layer_angstrom": 4.6, "contact_atoms": 37, "contact_atoms_over_3.6_angstrom_from_the_semiconductors": 12, "structure_from_the_learned_potential": {"lattice_angstrom": [[4.013, 5.676, 0.0], [-4.013, 5.676, 0.0], [0.761, 1.435, 40.731]], "species": ["Pt", "Pt", "Pt", "Pt", "Sn", "Sn", "Pt", "Ge", "Ge", "Pt", "Pt", "Pt", "Ge", "Ge", "Ge", "Ge", "Pt", "Pt", "Pt", "Ge", "Ge", "Ge", "Ge", "Ge", "Ge", "Ge", "Ge", "Ge", "Ge", "Ge", "Ge", "Ge", "Ge", "Ge", "Ge", "Ge", "Ge", "Ge", "Ge", "Ge", "Ge", "Ge", "Ge", "Ge", "Ge", "Ge", "Ge", "Ge", "Ge", "Ge", "Ge", "Ge", "Ge", "Ge", "Ge", "Ge", "Ge", "Ge", "Ge", "Ge", "Ge", "Ge", "Ge", "Ge", "Ge", "Pt", "Ge", "Pt", "Pt", "Pt", "Pt", "Ge", "Ge", "Pt", "Sn", "Sn", "Pt", "Pt", "Pt", "Pt", "Pt", "Pt", "Sn", "Sn", "Pt", "Pt", "Pt", "Pt", "Pt", "Pt", "Sn", "Sn"], "cartesian_positions_angstrom": [[-2.52, 7.029, -17.03], [1.433, 7.021, -17.01], [1.526, 4.181, -16.865], [1.352, 9.836, -16.86], [-0.58, 2.752, -15.706], [-0.526, 8.45, -15.586], [-0.507, 5.737, -15.341], [-2.881, 5.678, -14.905], [1.712, 5.023, -14.494], [3.324, 6.687, -13.697], [-0.189, 3.838, -13.23], [-0.791, 7.806, -13.049], [1.603, 8.151, -12.562], [-0.108, 5.728, -11.738], [0.362, 2.035, -11.546], [-0.93, 9.444, -11.236], [2.382, 6.105, -11.102], [-1.437, 3.552, -10.525], [-1.6, 7.254, -10.261], [-3.248, 5.297, -9.978], [0.665, 6.419, -9.317], [0.021, 4.248, -8.192], [1.841, 8.426, -8.17], [2.002, 2.761, -8.136], [-0.058, 9.934, -7.917], [-2.007, 7.095, -6.02], [2.007, 7.095, -6.02], [-4.013, 5.676, -6.02], [0.0, 5.676, -6.02], [0.0, 9.932, -4.013], [0.0, 4.257, -4.013], [-2.007, 8.514, -4.013], [-2.007, 2.838, -4.013], [-2.007, 7.095, -2.007], [2.007, 7.095, -2.007], [-4.013, 5.676, -2.007], [0.0, 5.676, -2.007], [0.0, 9.932, 0.0], [0.0, 4.257, 0.0], [-2.007, 8.514, 0.0], [-2.007, 2.838, 0.0], [-2.007, 7.095, 2.007], [2.007, 7.095, 2.007], [-4.013, 5.676, 2.007], [0.0, 5.676, 2.007], [0.0, 9.932, 4.013], [0.0, 4.257, 4.013], [-2.007, 8.514, 4.013], [-2.007, 2.838, 4.013], [-2.007, 7.095, 6.02], [2.007, 7.095, 6.02], [-4.013, 5.676, 6.02], [0.0, 5.676, 6.02], [-2.006, 2.862, 7.984], [-0.015, 9.921, 8.015], [0.012, 4.253, 8.023], [-2.011, 8.476, 8.125], [2.027, 7.082, 9.942], [-3.987, 5.694, 9.977], [-0.015, 5.714, 9.984], [-2.009, 7.124, 10.257], [1.976, 8.566, 11.879], [0.04, 10.107, 12.086], [-0.078, 4.459, 12.1], [-2.036, 7.414, 12.896], [1.983, 4.144, 13.402], [1.909, 6.748, 13.581], [-0.433, 5.953, 14.056], [-3.611, 5.912, 14.053], [-0.584, 2.901, 14.29], [0.352, 8.68, 14.691], [-2.04, 4.569, 15.642], [2.631, 4.21, 15.955], [0.264, 4.34, 16.585], [0.199, 1.498, 16.537], [0.227, 7.06, 16.73], [-1.941, 5.669, 17.924], [2.381, 5.721, 17.922], [-1.789, 2.85, 17.986], [-1.796, 8.453, 17.979], [0.219, 7.109, 19.46], [0.211, 1.381, 19.546], [0.198, 4.271, 19.437], [0.219, 9.914, 19.401], [-1.809, 8.52, 20.841], [-1.787, 2.839, 20.866], [2.156, 5.673, 20.878], [-1.736, 5.689, 20.895], [0.214, 4.227, 22.31], [0.202, 9.96, 22.193], [0.199, 1.398, 22.364], [0.225, 7.051, 22.349]]}, "structure_relaxed_in_r2scan": {"lattice_angstrom": [[4.013, 5.676, 0.0], [-4.013, 5.676, 0.0], [0.757, 1.414, 40.743]], "species": ["Pt", "Pt", "Pt", "Pt", "Sn", "Sn", "Pt", "Ge", "Ge", "Pt", "Pt", "Pt", "Ge", "Ge", "Ge", "Ge", "Pt", "Pt", "Pt", "Ge", "Ge", "Ge", "Ge", "Ge", "Ge", "Ge", "Ge", "Ge", "Ge", "Ge", "Ge", "Ge", "Ge", "Ge", "Ge", "Ge", "Ge", "Ge", "Ge", "Ge", "Ge", "Ge", "Ge", "Ge", "Ge", "Ge", "Ge", "Ge", "Ge", "Ge", "Ge", "Ge", "Ge", "Ge", "Ge", "Ge", "Ge", "Ge", "Ge", "Ge", "Ge", "Ge", "Ge", "Ge", "Ge", "Pt", "Ge", "Pt", "Pt", "Pt", "Pt", "Ge", "Ge", "Pt", "Sn", "Sn", "Pt", "Pt", "Pt", "Pt", "Pt", "Pt", "Sn", "Sn", "Pt", "Pt", "Pt", "Pt", "Pt", "Pt", "Sn", "Sn"], "cartesian_positions_angstrom": [[-2.463, 7.072, -17.038], [1.448, 7.061, -16.989], [1.539, 4.21, -16.835], [1.377, 9.881, -16.856], [-0.566, 2.797, -15.663], [-0.498, 8.52, -15.56], [-0.509, 5.832, -15.266], [-2.885, 5.736, -14.897], [1.696, 5.058, -14.456], [3.307, 6.722, -13.694], [-0.188, 3.846, -13.183], [-0.79, 7.851, -13.033], [1.59, 8.206, -12.559], [-0.169, 5.754, -11.724], [0.339, 2.028, -11.538], [-1.002, 9.47, -11.226], [2.316, 6.15, -11.12], [-1.436, 3.54, -10.476], [-1.64, 7.262, -10.27], [-3.264, 5.256, -9.98], [0.624, 6.415, -9.29], [0.06, 4.261, -8.162], [1.811, 8.394, -8.167], [1.991, 2.74, -8.117], [-0.081, 9.905, -7.909], [-2.007, 7.095, -6.02], [2.007, 7.095, -6.02], [-4.013, 5.676, -6.02], [0.0, 5.676, -6.02], [0.0, 9.932, -4.013], [0.0, 4.257, -4.013], [-2.007, 8.514, -4.013], [-2.007, 2.838, -4.013], [-2.007, 7.095, -2.007], [2.007, 7.095, -2.007], [-4.013, 5.676, -2.007], [0.0, 5.676, -2.007], [0.0, 9.932, 0.0], [0.0, 4.257, 0.0], [-2.007, 8.514, 0.0], [-2.007, 2.838, 0.0], [-2.007, 7.095, 2.007], [2.007, 7.095, 2.007], [-4.013, 5.676, 2.007], [0.0, 5.676, 2.007], [0.0, 9.932, 4.013], [0.0, 4.257, 4.013], [-2.007, 8.514, 4.013], [-2.007, 2.838, 4.013], [-2.007, 7.095, 6.02], [2.007, 7.095, 6.02], [-4.013, 5.676, 6.02], [0.0, 5.676, 6.02], [-2.006, 2.864, 7.992], [-0.024, 9.912, 7.994], [0.018, 4.244, 8.007], [-2.011, 8.474, 8.095], [2.014, 7.098, 9.961], [-4.026, 5.671, 9.954], [-0.013, 5.716, 9.95], [-2.03, 7.082, 10.19], [1.943, 8.682, 11.872], [-0.016, 10.182, 12.099], [-0.089, 4.521, 12.091], [-2.012, 7.353, 12.769], [1.92, 4.028, 13.382], [1.974, 6.712, 13.526], [-0.345, 6.054, 14.044], [-3.629, 5.998, 14.041], [-0.72, 2.994, 14.206], [0.389, 8.804, 14.642], [-2.033, 4.736, 15.571], [2.568, 4.134, 15.909], [0.212, 4.37, 16.515], [0.16, 1.513, 16.468], [0.306, 7.148, 16.706], [-1.943, 5.646, 17.89], [2.395, 5.66, 17.889], [-1.69, 2.795, 18.09], [-1.833, 8.426, 17.947], [0.23, 7.141, 19.457], [0.254, 1.296, 19.591], [0.219, 4.281, 19.4], [0.244, 9.893, 19.342], [-1.812, 8.52, 20.844], [-1.721, 2.822, 20.934], [2.114, 5.656, 20.866], [-1.64, 5.687, 20.931], [0.25, 4.221, 22.369], [0.223, 9.999, 22.095], [0.211, 1.389, 22.407], [0.261, 7.084, 22.397]]}}, {"contact_face": "(110)", "contact_strains_percent": [-0.3, -0.3], "area_angstrom2": 68.3, "formula": "Ge76Pt44Sn12", "electron_barrier_eV": 0.63, "hole_barrier_eV": 0.02, "interface_energy_J_per_m2": 0.08, "depth_of_the_deepest_atom_whose_bonding_differs_from_the_bulks_angstrom": 3.8, "k_mesh": [4, 4, 1], "largest_force_eV_per_angstrom": 0.058, "relaxation_settled": true, "thickest_mixed_layer_angstrom": 5.8, "contact_atoms": 56, "contact_atoms_over_3.6_angstrom_from_the_semiconductors": 20, "structure_from_the_learned_potential": {"lattice_angstrom": [[4.013, 5.676, 0.0], [-8.027, 5.676, 0.0], [3.361, -0.067, 38.535]], "species": ["Pt", "Pt", "Pt", "Pt", "Pt", "Pt", "Sn", "Sn", "Sn", "Pt", "Ge", "Ge", "Ge", "Pt", "Pt", "Pt", "Pt", "Ge", "Ge", "Ge", "Ge", "Ge", "Pt", "Ge", "Ge", "Pt", "Ge", "Pt", "Ge", "Pt", "Ge", "Ge", "Ge", "Pt", "Ge", "Ge", "Ge", "Ge", "Ge", "Ge", "Ge", "Ge", "Ge", "Ge", "Ge", "Ge", "Ge", "Ge", "Ge", "Ge", "Ge", "Ge", "Ge", "Ge", "Ge", "Ge", "Ge", "Ge", "Ge", "Ge", "Ge", "Ge", "Ge", "Ge", "Ge", "Ge", "Ge", "Ge", "Ge", "Ge", "Ge", "Ge", "Ge", "Ge", "Ge", "Ge", "Ge", "Ge", "Ge", "Ge", "Ge", "Ge", "Pt", "Ge", "Pt", "Ge", "Ge", "Ge", "Ge", "Ge", "Pt", "Ge", "Ge", "Ge", "Ge", "Pt", "Pt", "Pt", "Ge", "Pt", "Pt", "Pt", "Ge", "Ge", "Pt", "Sn", "Sn", "Sn", "Pt", "Pt", "Pt", "Pt", "Pt", "Pt", "Pt", "Sn", "Pt", "Sn", "Pt", "Sn", "Pt", "Pt", "Pt", "Pt", "Pt", "Pt", "Pt", "Sn", "Pt", "Sn", "Pt", "Sn"], "cartesian_positions_angstrom": [[-6.518, 7.653, -17.126], [-2.556, 4.733, -17.027], [2.818, 6.556, -16.932], [-3.933, 8.567, -17.153], [0.132, 5.888, -17.014], [-1.153, 9.4, -16.966], [-4.499, 6.181, -15.68], [1.011, 8.136, -15.594], [2.046, 4.229, -15.649], [-0.092, 3.847, -13.831], [-1.322, 5.595, -15.073], [0.313, 1.455, -15.032], [-2.78, 9.054, -15.07], [-6.257, 5.423, -13.772], [-2.747, 7.02, -13.63], [-4.568, 9.602, -13.169], [-2.523, 2.421, -12.905], [1.474, 5.604, -12.936], [-0.324, 2.406, -11.72], [-0.97, 8.658, -12.908], [-5.983, 7.682, -12.6], [-2.177, 4.866, -12.284], [-4.459, 5.947, -11.721], [-2.493, 10.272, -11.288], [2.367, 4.272, -10.81], [0.011, 5.0, -10.874], [0.412, 7.442, -10.601], [-2.07, 7.913, -10.644], [-4.216, 6.97, -9.588], [0.091, 2.525, -9.314], [4.035, 5.781, -9.719], [-2.239, 2.447, -8.422], [-5.784, 8.255, -8.154], [-2.5, 5.236, -9.703], [-0.467, 4.735, -8.378], [-1.938, 8.513, -8.211], [-3.948, 9.886, -7.871], [-3.935, 4.275, -7.994], [-2.007, 7.095, -6.02], [-6.02, 7.095, -6.02], [2.007, 7.095, -6.02], [-4.013, 5.676, -6.02], [-8.027, 5.676, -6.02], [0.0, 5.676, -6.02], [-4.013, 4.257, -4.013], [-4.013, 9.932, -4.013], [0.0, 4.257, -4.013], [-2.007, 8.514, -4.013], [-6.02, 8.514, -4.013], [-2.007, 2.838, -4.013], [-2.007, 7.095, -2.007], [-6.02, 7.095, -2.007], [2.007, 7.095, -2.007], [-4.013, 5.676, -2.007], [-8.027, 5.676, -2.007], [0.0, 5.676, -2.007], [-4.013, 4.257, 0.0], [-4.013, 9.932, 0.0], [0.0, 4.257, 0.0], [-2.007, 8.514, 0.0], [-6.02, 8.514, 0.0], [-2.007, 2.838, 0.0], [-2.007, 7.095, 2.007], [-6.02, 7.095, 2.007], [2.007, 7.095, 2.007], [-4.013, 5.676, 2.007], [-8.027, 5.676, 2.007], [0.0, 5.676, 2.007], [-4.013, 4.257, 4.013], [-4.013, 9.932, 4.013], [0.0, 4.257, 4.013], [-2.007, 8.514, 4.013], [-6.02, 8.514, 4.013], [-2.007, 2.838, 4.013], [-2.007, 7.095, 6.02], [-6.02, 7.095, 6.02], [2.007, 7.095, 6.02], [-4.013, 5.676, 6.02], [-8.027, 5.676, 6.02], [0.0, 5.676, 6.02], [-5.126, 8.615, 7.843], [-3.64, 4.199, 7.995], [-3.006, 7.155, 8.263], [-1.557, 2.539, 8.194], [2.771, 5.393, 8.252], [0.26, 4.429, 8.202], [-1.847, 9.142, 8.813], [-5.243, 7.013, 9.812], [-1.059, 6.047, 9.658], [-3.148, 11.107, 9.502], [-3.376, 5.294, 10.284], [-2.17, 3.096, 10.613], [2.166, 5.524, 10.693], [-1.02, 9.152, 11.146], [-5.704, 8.545, 11.702], [0.197, 4.053, 11.19], [0.27, 6.999, 11.515], [-3.827, 10.307, 11.84], [-2.781, 6.577, 12.282], [-5.285, 5.784, 12.35], [-0.967, 1.769, 12.405], [-2.065, 8.649, 13.273], [0.771, 0.662, 13.72], [-0.363, 3.851, 13.61], [-1.317, 6.051, 14.157], [3.235, 3.399, 14.275], [1.298, 6.992, 14.308], [-3.999, 5.125, 14.566], [1.017, 4.548, 15.536], [-5.857, 6.822, 15.71], [-1.826, 3.724, 15.706], [-0.522, 8.466, 15.697], [-3.176, 7.584, 15.795], [3.583, 5.635, 15.785], [2.874, 3.326, 17.345], [0.151, 2.371, 17.134], [1.505, 7.07, 17.124], [-1.162, 6.081, 17.143], [-3.871, 5.172, 17.289], [-2.483, 9.954, 17.112], [3.454, 5.734, 18.651], [-5.84, 6.612, 18.645], [-1.873, 3.718, 18.639], [0.795, 4.744, 18.52], [-3.168, 7.515, 18.603], [-0.515, 8.454, 18.566], [0.237, 2.393, 19.953], [1.473, 7.074, 20.079], [-1.179, 6.087, 19.992], [-3.836, 5.167, 20.145], [-2.567, 9.938, 19.903], [2.838, 3.31, 20.141]]}, "structure_relaxed_in_r2scan": {"lattice_angstrom": [[4.013, 5.676, 0.0], [-8.027, 5.676, 0.0], [3.463, -0.258, 38.551]], "species": ["Pt", "Pt", "Pt", "Pt", "Pt", "Pt", "Sn", "Sn", "Sn", "Pt", "Ge", "Ge", "Ge", "Pt", "Pt", "Pt", "Pt", "Ge", "Ge", "Ge", "Ge", "Ge", "Pt", "Ge", "Ge", "Pt", "Ge", "Pt", "Ge", "Pt", "Ge", "Ge", "Ge", "Pt", "Ge", "Ge", "Ge", "Ge", "Ge", "Ge", "Ge", "Ge", "Ge", "Ge", "Ge", "Ge", "Ge", "Ge", "Ge", "Ge", "Ge", "Ge", "Ge", "Ge", "Ge", "Ge", "Ge", "Ge", "Ge", "Ge", "Ge", "Ge", "Ge", "Ge", "Ge", "Ge", "Ge", "Ge", "Ge", "Ge", "Ge", "Ge", "Ge", "Ge", "Ge", "Ge", "Ge", "Ge", "Ge", "Ge", "Ge", "Ge", "Pt", "Ge", "Pt", "Ge", "Ge", "Ge", "Ge", "Ge", "Pt", "Ge", "Ge", "Ge", "Ge", "Pt", "Pt", "Pt", "Ge", "Pt", "Pt", "Pt", "Ge", "Ge", "Pt", "Sn", "Sn", "Sn", "Pt", "Pt", "Pt", "Pt", "Pt", "Pt", "Pt", "Sn", "Pt", "Sn", "Pt", "Sn", "Pt", "Pt", "Pt", "Pt", "Pt", "Pt", "Pt", "Sn", "Pt", "Sn", "Pt", "Sn"], "cartesian_positions_angstrom": [[-6.649, 7.846, -17.148], [-2.648, 4.889, -16.939], [2.695, 6.733, -16.909], [-4.036, 8.764, -17.046], [0.042, 6.07, -16.956], [-1.214, 9.605, -16.866], [-4.541, 6.424, -15.586], [0.9, 8.28, -15.542], [1.979, 4.397, -15.627], [-0.131, 3.99, -13.793], [-1.397, 5.733, -15.009], [0.129, 1.725, -15.041], [-2.759, 9.219, -14.986], [-6.495, 5.818, -13.835], [-2.651, 7.231, -13.483], [-4.465, 9.726, -13.14], [-2.338, 2.428, -12.884], [1.55, 5.632, -12.896], [-0.128, 2.441, -11.701], [-0.722, 8.697, -12.663], [-5.657, 7.707, -12.464], [-2.064, 4.986, -12.232], [-4.487, 5.55, -11.943], [-2.625, 10.164, -11.337], [2.399, 4.21, -10.76], [0.088, 4.994, -10.83], [0.515, 7.426, -10.52], [-2.02, 7.858, -10.592], [-4.228, 6.869, -9.839], [0.026, 2.442, -9.25], [4.059, 5.72, -9.672], [-2.284, 2.498, -8.317], [-5.748, 8.086, -8.237], [-2.457, 5.188, -9.683], [-0.401, 4.717, -8.368], [-1.946, 8.498, -8.187], [-3.998, 9.812, -7.852], [-3.983, 4.303, -8.01], [-2.007, 7.095, -6.02], [-6.02, 7.095, -6.02], [2.007, 7.095, -6.02], [-4.013, 5.676, -6.02], [-8.027, 5.676, -6.02], [0.0, 5.676, -6.02], [-4.013, 4.257, -4.013], [-4.013, 9.932, -4.013], [0.0, 4.257, -4.013], [-2.007, 8.514, -4.013], [-6.02, 8.514, -4.013], [-2.007, 2.838, -4.013], [-2.007, 7.095, -2.007], [-6.02, 7.095, -2.007], [2.007, 7.095, -2.007], [-4.013, 5.676, -2.007], [-8.027, 5.676, -2.007], [0.0, 5.676, -2.007], [-4.013, 4.257, 0.0], [-4.013, 9.932, 0.0], [0.0, 4.257, 0.0], [-2.007, 8.514, 0.0], [-6.02, 8.514, 0.0], [-2.007, 2.838, 0.0], [-2.007, 7.095, 2.007], [-6.02, 7.095, 2.007], [2.007, 7.095, 2.007], [-4.013, 5.676, 2.007], [-8.027, 5.676, 2.007], [0.0, 5.676, 2.007], [-4.013, 4.257, 4.013], [-4.013, 9.932, 4.013], [0.0, 4.257, 4.013], [-2.007, 8.514, 4.013], [-6.02, 8.514, 4.013], [-2.007, 2.838, 4.013], [-2.007, 7.095, 6.02], [-6.02, 7.095, 6.02], [2.007, 7.095, 6.02], [-4.013, 5.676, 6.02], [-8.027, 5.676, 6.02], [0.0, 5.676, 6.02], [-4.98, 8.544, 7.746], [-3.624, 4.268, 7.98], [-2.932, 7.201, 8.308], [-1.622, 2.727, 8.11], [2.758, 5.191, 8.261], [0.271, 4.467, 8.134], [-1.761, 9.19, 8.924], [-5.227, 6.964, 9.827], [-0.988, 6.023, 9.67], [-3.189, 11.121, 9.512], [-3.323, 5.307, 10.285], [-2.079, 3.068, 10.604], [2.232, 5.564, 10.707], [-0.898, 9.123, 11.223], [-5.626, 8.542, 11.708], [0.271, 4.08, 11.29], [0.319, 6.979, 11.524], [-3.809, 10.324, 11.869], [-2.742, 6.608, 12.285], [-5.261, 5.781, 12.345], [-0.909, 1.793, 12.435], [-2.062, 8.672, 13.313], [0.807, 0.658, 13.761], [-0.336, 3.86, 13.659], [-1.334, 6.056, 14.177], [3.203, 3.379, 14.32], [1.31, 7.02, 14.299], [-4.004, 5.142, 14.596], [1.044, 4.592, 15.563], [-5.859, 6.805, 15.799], [-1.793, 3.767, 15.761], [-0.501, 8.461, 15.719], [-3.173, 7.59, 15.802], [3.616, 5.613, 15.812], [2.887, 3.319, 17.4], [0.17, 2.376, 17.173], [1.557, 7.11, 17.142], [-1.15, 6.104, 17.174], [-3.868, 5.136, 17.328], [-2.476, 9.948, 17.128], [3.45, 5.735, 18.712], [-5.788, 6.615, 18.732], [-1.878, 3.759, 18.731], [0.797, 4.779, 18.531], [-3.108, 7.481, 18.602], [-0.469, 8.442, 18.642], [0.242, 2.416, 19.947], [1.498, 7.085, 20.162], [-1.128, 6.098, 20.07], [-3.82, 5.162, 20.22], [-2.545, 9.912, 19.891], [2.84, 3.335, 20.196]]}}, {"contact_face": "(100)", "contact_strains_percent": [5.8, -0.3], "area_angstrom2": 68.3, "formula": "Ge78Pt45Sn12", "electron_barrier_eV": 0.53, "hole_barrier_eV": 0.12, "interface_energy_J_per_m2": -0.08, "rough_electron_barriers_at_the_semiconductors_upper_and_lower_faces_from_the_field_in_its_middle_eV": [0.26, 0.81], "k_mesh": [6, 2, 1], "largest_force_eV_per_angstrom": 0.041, "relaxation_settled": true, "thickest_mixed_layer_angstrom": 2.6, "contact_atoms": 57, "contact_atoms_over_3.6_angstrom_from_the_semiconductors": 28, "structure_from_the_learned_potential": {"lattice_angstrom": [[0.0, 5.676, 0.0], [-12.04, 0.0, 0.0], [5.347, 2.544, 39.845]], "species": ["Pt", "Sn", "Sn", "Sn", "Pt", "Sn", "Pt", "Pt", "Pt", "Pt", "Pt", "Ge", "Ge", "Ge", "Ge", "Pt", "Ge", "Ge", "Pt", "Pt", "Pt", "Pt", "Ge", "Ge", "Ge", "Pt", "Ge", "Ge", "Ge", "Ge", "Ge", "Ge", "Ge", "Ge", "Ge", "Ge", "Ge", "Ge", "Ge", "Ge", "Ge", "Ge", "Ge", "Ge", "Ge", "Ge", "Ge", "Ge", "Ge", "Ge", "Ge", "Ge", "Ge", "Ge", "Ge", "Ge", "Ge", "Ge", "Ge", "Ge", "Ge", "Ge", "Ge", "Ge", "Ge", "Ge", "Ge", "Ge", "Ge", "Ge", "Ge", "Ge", "Ge", "Ge", "Ge", "Ge", "Ge", "Ge", "Ge", "Ge", "Ge", "Ge", "Ge", "Ge", "Ge", "Ge", "Ge", "Ge", "Ge", "Ge", "Ge", "Ge", "Ge", "Ge", "Ge", "Pt", "Pt", "Pt", "Pt", "Pt", "Pt", "Pt", "Pt", "Pt", "Sn", "Sn", "Sn", "Pt", "Pt", "Sn", "Pt", "Pt", "Pt", "Pt", "Pt", "Pt", "Pt", "Pt", "Pt", "Sn", "Sn", "Sn", "Sn", "Pt", "Pt", "Pt", "Pt", "Pt", "Pt", "Pt", "Pt", "Pt", "Pt", "Pt", "Pt"], "cartesian_positions_angstrom": [[-1.72, -0.238, -16.142], [-10.152, -0.186, -16.275], [-7.362, 2.652, -16.152], [-4.433, -0.091, -16.062], [-7.255, -0.248, -16.052], [-1.547, 2.562, -16.092], [-4.284, 2.869, -16.158], [-10.152, 2.436, -16.136], [0.237, 4.145, -14.625], [-5.793, 1.513, -14.209], [-8.975, 4.085, -14.153], [-1.575, -0.175, -13.708], [-10.863, 1.763, -13.82], [-3.826, 2.885, -13.757], [-6.996, 5.27, -13.378], [-1.402, 2.16, -13.321], [-7.695, 2.443, -12.792], [-10.703, 4.5, -12.425], [-9.182, 0.656, -12.116], [-5.851, 3.648, -11.786], [-2.909, 4.346, -12.093], [-3.761, 1.47, -11.616], [-4.441, 5.143, -10.328], [-7.438, 5.377, -10.487], [-1.848, 1.695, -10.159], [-0.347, 3.418, -11.172], [-5.882, 1.719, -10.188], [-10.663, 1.714, -10.395], [-0.236, -0.163, -9.903], [-2.037, 2.848, -7.988], [-7.99, 4.296, -8.173], [-4.032, 4.277, -8.027], [-10.002, 2.778, -8.157], [-5.999, 2.828, -7.99], [-12.02, 4.19, -7.908], [-2.007, 1.419, -6.02], [-10.033, 1.419, -6.02], [-6.02, 1.419, -6.02], [0.0, 0.0, -6.02], [-8.027, 0.0, -6.02], [-4.013, 0.0, -6.02], [0.0, 4.257, -4.013], [-8.027, 4.257, -4.013], [-4.013, 4.257, -4.013], [-10.033, 2.838, -4.013], [-6.02, 2.838, -4.013], [-2.007, 2.838, -4.013], [-10.033, 1.419, -2.007], [-6.02, 1.419, -2.007], [-2.007, 1.419, -2.007], [-8.027, 0.0, -2.007], [-4.013, 0.0, -2.007], [0.0, 0.0, -2.007], [-8.027, 4.257, 0.0], [-4.013, 4.257, 0.0], [0.0, 4.257, 0.0], [-6.02, 2.838, 0.0], [-2.007, 2.838, 0.0], [-10.033, 2.838, 0.0], [-6.02, 1.419, 2.007], [-2.007, 1.419, 2.007], [-10.033, 1.419, 2.007], [-4.013, 0.0, 2.007], [0.0, 0.0, 2.007], [-8.027, 0.0, 2.007], [-4.013, 4.257, 4.013], [0.0, 4.257, 4.013], [-8.027, 4.257, 4.013], [-2.007, 2.838, 4.013], [-10.033, 2.838, 4.013], [-6.02, 2.838, 4.013], [-2.007, 1.419, 6.02], [-10.033, 1.419, 6.02], [-6.02, 1.419, 6.02], [0.0, 0.0, 6.02], [-8.027, 0.0, 6.02], [-4.013, 0.0, 6.02], [-6.005, 2.888, 7.948], [-10.06, 2.876, 7.956], [-8.034, 4.22, 7.998], [-3.984, 4.277, 8.083], [-0.031, 4.281, 8.098], [-2.004, 2.798, 8.12], [-6.03, 1.409, 9.842], [-10.027, 1.384, 9.844], [-8.021, 5.615, 9.995], [-4.035, 0.04, 10.114], [-12.024, 0.018, 10.162], [-1.997, 1.457, 10.242], [-6.817, 2.377, 11.904], [-9.243, 2.381, 11.884], [-11.531, 5.197, 12.572], [-4.582, 5.17, 12.469], [-8.028, 5.207, 12.542], [-1.963, 2.297, 12.633], [-9.814, 3.831, 13.689], [-6.25, 3.826, 13.722], [-6.277, 0.923, 13.785], [-9.78, 0.936, 13.771], [-0.626, 3.735, 14.169], [-3.416, 3.732, 14.027], [-0.62, 0.924, 14.224], [-3.434, 0.921, 14.066], [-7.995, 2.396, 15.709], [-8.019, 5.208, 15.885], [-10.877, 2.359, 15.934], [-5.036, 2.352, 15.957], [-10.863, 5.15, 15.951], [-5.069, 5.162, 15.985], [-2.169, 5.174, 16.113], [-2.177, 2.336, 16.172], [-3.668, 3.767, 18.066], [-0.38, 0.936, 17.765], [-9.428, 3.752, 17.9], [-6.584, 0.936, 17.842], [-6.574, 3.756, 17.859], [-3.683, 0.918, 18.05], [-0.453, 3.779, 17.769], [-9.447, 0.93, 17.892], [-5.179, 2.354, 19.945], [-1.894, 5.204, 19.72], [-11.077, 2.334, 19.744], [-7.975, 5.181, 19.877], [-5.193, 5.196, 19.945], [-1.92, 2.329, 19.73], [-11.064, 5.124, 19.75], [-7.968, 2.356, 19.864], [-3.358, 3.807, 21.604], [-0.503, 0.92, 21.707], [-9.651, 3.732, 21.714], [-6.576, 0.937, 21.999], [-6.652, 3.775, 21.97], [-3.464, 0.964, 21.7], [-0.486, 3.758, 21.79], [-9.59, 0.897, 21.598]]}, "structure_relaxed_in_r2scan": {"lattice_angstrom": [[0.0, 5.676, 0.0], [-12.04, 0.0, 0.0], [5.362, 2.596, 39.856]], "species": ["Pt", "Sn", "Sn", "Sn", "Pt", "Sn", "Pt", "Pt", "Pt", "Pt", "Pt", "Ge", "Ge", "Ge", "Ge", "Pt", "Ge", "Ge", "Pt", "Pt", "Pt", "Pt", "Ge", "Ge", "Ge", "Pt", "Ge", "Ge", "Ge", "Ge", "Ge", "Ge", "Ge", "Ge", "Ge", "Ge", "Ge", "Ge", "Ge", "Ge", "Ge", "Ge", "Ge", "Ge", "Ge", "Ge", "Ge", "Ge", "Ge", "Ge", "Ge", "Ge", "Ge", "Ge", "Ge", "Ge", "Ge", "Ge", "Ge", "Ge", "Ge", "Ge", "Ge", "Ge", "Ge", "Ge", "Ge", "Ge", "Ge", "Ge", "Ge", "Ge", "Ge", "Ge", "Ge", "Ge", "Ge", "Ge", "Ge", "Ge", "Ge", "Ge", "Ge", "Ge", "Ge", "Ge", "Ge", "Ge", "Ge", "Ge", "Ge", "Ge", "Ge", "Ge", "Ge", "Pt", "Pt", "Pt", "Pt", "Pt", "Pt", "Pt", "Pt", "Pt", "Sn", "Sn", "Sn", "Pt", "Pt", "Sn", "Pt", "Pt", "Pt", "Pt", "Pt", "Pt", "Pt", "Pt", "Pt", "Sn", "Sn", "Sn", "Sn", "Pt", "Pt", "Pt", "Pt", "Pt", "Pt", "Pt", "Pt", "Pt", "Pt", "Pt", "Pt"], "cartesian_positions_angstrom": [[-1.611, -0.367, -16.178], [-10.302, -0.257, -16.184], [-7.428, 2.61, -16.14], [-4.388, -0.205, -16.124], [-7.263, -0.252, -16.128], [-1.514, 2.461, -16.012], [-4.282, 2.724, -16.215], [-10.269, 2.366, -16.111], [0.23, 4.018, -14.454], [-5.85, 1.461, -14.252], [-8.95, 4.029, -14.206], [-1.622, -0.248, -13.715], [-10.91, 1.736, -13.678], [-3.9, 2.867, -13.805], [-7.054, 5.274, -13.341], [-1.511, 2.071, -13.251], [-7.667, 2.469, -12.762], [-10.552, 4.491, -12.33], [-9.128, 0.69, -12.039], [-5.84, 3.696, -11.761], [-2.956, 4.256, -12.12], [-3.766, 1.454, -11.609], [-4.297, 5.114, -10.297], [-7.385, 5.386, -10.464], [-1.833, 1.773, -10.193], [-0.345, 3.473, -11.254], [-5.826, 1.734, -10.181], [-10.692, 1.752, -10.369], [-0.271, -0.127, -9.926], [-2.031, 2.854, -7.982], [-7.991, 4.309, -8.161], [-4.036, 4.275, -7.997], [-10.002, 2.8, -8.142], [-6.01, 2.838, -7.992], [-12.03, 4.208, -7.928], [-2.007, 1.419, -6.02], [-10.033, 1.419, -6.02], [-6.02, 1.419, -6.02], [0.0, 0.0, -6.02], [-8.027, 0.0, -6.02], [-4.013, 0.0, -6.02], [0.0, 4.257, -4.013], [-8.027, 4.257, -4.013], [-4.013, 4.257, -4.013], [-10.033, 2.838, -4.013], [-6.02, 2.838, -4.013], [-2.007, 2.838, -4.013], [-10.033, 1.419, -2.007], [-6.02, 1.419, -2.007], [-2.007, 1.419, -2.007], [-8.027, 0.0, -2.007], [-4.013, 0.0, -2.007], [0.0, 0.0, -2.007], [-8.027, 4.257, 0.0], [-4.013, 4.257, 0.0], [0.0, 4.257, 0.0], [-6.02, 2.838, 0.0], [-2.007, 2.838, 0.0], [-10.033, 2.838, 0.0], [-6.02, 1.419, 2.007], [-2.007, 1.419, 2.007], [-10.033, 1.419, 2.007], [-4.013, 0.0, 2.007], [0.0, 0.0, 2.007], [-8.027, 0.0, 2.007], [-4.013, 4.257, 4.013], [0.0, 4.257, 4.013], [-8.027, 4.257, 4.013], [-2.007, 2.838, 4.013], [-10.033, 2.838, 4.013], [-6.02, 2.838, 4.013], [-2.007, 1.419, 6.02], [-10.033, 1.419, 6.02], [-6.02, 1.419, 6.02], [0.0, 0.0, 6.02], [-8.027, 0.0, 6.02], [-4.013, 0.0, 6.02], [-6.012, 2.885, 7.949], [-10.05, 2.881, 7.95], [-8.03, 4.235, 8.002], [-3.99, 4.267, 8.071], [-0.03, 4.269, 8.078], [-2.008, 2.805, 8.107], [-6.039, 1.412, 9.842], [-10.025, 1.395, 9.832], [-8.027, 5.612, 10.015], [-4.052, 0.037, 10.095], [-12.017, 0.025, 10.119], [-2.007, 1.46, 10.22], [-6.822, 2.359, 11.908], [-9.258, 2.366, 11.884], [-11.552, 5.158, 12.516], [-4.549, 5.145, 12.465], [-8.036, 5.179, 12.532], [-1.987, 2.288, 12.623], [-9.838, 3.823, 13.676], [-6.234, 3.82, 13.698], [-6.265, 0.894, 13.774], [-9.809, 0.902, 13.745], [-0.623, 3.715, 14.12], [-3.405, 3.72, 14.04], [-0.612, 0.904, 14.153], [-3.426, 0.902, 14.064], [-8.044, 2.452, 15.67], [-8.045, 5.228, 15.852], [-10.934, 2.345, 15.873], [-5.049, 2.337, 15.87], [-10.891, 5.149, 15.955], [-5.057, 5.146, 15.95], [-2.092, 5.171, 16.06], [-2.114, 2.302, 16.143], [-3.613, 3.784, 17.989], [-0.356, 0.954, 17.817], [-9.464, 3.713, 17.882], [-6.602, 0.911, 17.772], [-6.539, 3.717, 17.804], [-3.711, 0.955, 17.992], [-0.476, 3.783, 17.812], [-9.464, 0.914, 17.899], [-5.12, 2.373, 19.936], [-1.976, 5.201, 19.736], [-11.045, 2.299, 19.82], [-7.974, 5.145, 19.802], [-5.164, 5.183, 19.883], [-1.961, 2.307, 19.73], [-11.062, 5.086, 19.772], [-7.928, 2.339, 19.832], [-3.381, 3.847, 21.636], [-0.532, 0.856, 21.691], [-9.58, 3.687, 21.723], [-6.504, 0.953, 21.892], [-6.647, 3.82, 21.914], [-3.509, 1.015, 21.77], [-0.478, 3.714, 21.757], [-9.5, 0.828, 21.584]]}}], "notes_on_the_results": {"notes": ["the chemical potentials given are in the middle of the range that the two crystals allow; the search could add or remove atoms at those, as if from a reservoir, and the interface energy includes what that gained; had the two crystals been their only source, with pure elements left over, the same cells would give about 0.3 J/m², or less if those elements reacted in turn", "at electron barriers under 0.28 eV the Fermi level is inside r²SCAN's own conduction band, whose electrons may hold the barrier up", "at hole barriers under 0.02 eV the Fermi level is inside r²SCAN's own valence band, whose holes may hold the barrier up", "in all of its cells the two crystals have mixed, so the interface isn't abrupt: the barrier there is that of the mixed layer found, and not of the contact's own crystal and face, and the interface energy includes the heat of that reaction, as far as this thin cell and short search let it go"]}, "run_times": ["structure search with the learned potential PET-MAD, 3 runs (92 to 135 atoms): 527 to 718 s each on 16 vCPUs (AMD EPYC).", "r²SCAN relaxation in our DFT code, 3 runs (92 to 135 atoms): 92 to 242 s each on 16 vCPUs (AMD EPYC).", "r²SCAN single point in our DFT code (92 atoms): 537 s on 16 vCPUs (Intel Xeon).", "r²SCAN single point in our DFT code, 2 runs (132 to 135 atoms): 234 to 258 s each on 16 vCPUs (AMD EPYC)."]}